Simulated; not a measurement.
{"formula": "RhAuSn4", "space_group": "P4/mmm", "property": "plasma frequency and Fermi velocity", "method": {"name": "r²SCAN", "program": "The DFT code and BoltzTraP2 26.3.1", "known_error": "In our tests on 28 metals, its plasma frequencies missed the measured ones by 13% in the median and were mostly too high, most of all in the magnets Fe and FeSn, at 1.7 and 2.6 times the measured."}, "notes": ["BoltzTraP2 interpolated the bands from 356 irreducible k-points. The sums over the Fermi surface are at 300 K, without spin–orbit coupling. The plasma frequency is Drude's, unscreened. All electrons are taken to have one mean free path λ, which isn't calculated. Correlations that make electrons heavier are left out.", "The remaining notes are on the crystal's structure and ground state.", "r²SCAN puts grey tin, the reference for Sn, about 0.1 eV per atom too far below white tin, the metal (against the real difference in Mehl et al., arXiv:2010.07168). So a metal's formation energy can be about 0.1 eV too high for each Sn atom, as our fit to measured intermetallics also finds, with a wide scatter. That changes its energy above the hull only where elemental Sn is a competing phase."], "values": {"plasma_frequency_eV": 5.47, "rms_fermi_velocity_1e5_m_per_s": 8.9, "resistivity_times_mean_free_path_1e-16_ohm_m2": 15.4, "lowest_plasma_frequency_eV": 5.26, "highest_plasma_frequency_eV": 5.87, "resistivity_times_mean_free_path_along_best_axis_1e-16_ohm_m2": 13.4, "resistivity_times_mean_free_path_along_worst_axis_1e-16_ohm_m2": 16.6}, "structure": {"cell": {"a": 4.589, "c": 6.568}, "sites": [["Rh", "1a", 0, 0, 0], ["Au", "1d", 0.5, 0.5, 0.5], ["Sn", "4i", 0, 0.5, 0.2372]], "relaxed_in": "r²SCAN", "starting_structure": "a calculated one from the Alexandria database"}, "ground_state": {"method": "r²SCAN", "program": "dft", "energy_above_hull_meV_per_atom": 24, "magnetic_order": "none"}, "notes_on_the_results": {"notes": ["The plasma frequency is 5.26 eV in the ab plane and 5.87 along c, with a root mean square of 5.47. On their own k-mesh, these sums have 0.33 states per eV and atom at the Fermi level.", "The resistivity times λ is 16.6 × 10⁻¹⁶ Ω m² in the ab plane and 13.4 along c, with a harmonic mean of 15.4."]}, "run_times": {"this_property": ["r²SCAN single point with band energies, 2 runs (6 atoms, 288 k-points): 9 s (bands at 60 k-points) and 19 s (bands at 144 k-points) on 4 vCPUs (AMD EPYC).", "r²SCAN single point with band energies, 3 runs (6 atoms, 288 k-points): from 9 s to 11 s (both of those: bands at 320 k-points) on 16 vCPUs (AMD EPYC), summing to 30 s.", "BoltzTraP2, band interpolation and Boltzmann transport, 3 runs (6 atoms, 4 bands): from 9 s (144 irreducible k-points) to 13 s (356 irreducible k-points) on 4 vCPUs (Intel Xeon), summing to 32 s.", "Together these used 12 vCPU-minutes."]}}